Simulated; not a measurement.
{"series": "dissociative adsorption, as the face changes (reaction: Ga(C₂H₅)₃(g) → Ga(C₂H₅)₂* + C₂H₅*; crystal: InP; cover of the other sites: none)", "what_changes": "the face", "about": "These values are gathered from the members' own records, and the series may have further members that aren't given here. A pair of members is compared in the methods that have both. The methods disagree on it if two put it in opposite orders, each by more than any stated margin, and it's otherwise too close to tell if one is within that margin. Signs are counted likewise. A percentage is null where the mean size is within the margin. Agreement between methods doesn't show that they're right.", "quantities": [{"quantity": "the adsorption energy, in eV", "methods_and_checks": ["Plane-wave PAW DFT on slabs in the DFT code, with no zero-point terms. A learned potential proposed the structures, r²SCAN+rVV10 converged them, and any other method is a single point on those. This sort of step missed our check against measurements. Against 3 measured activation energies of hydrides' and HCl's sticking on Si(001) and Ge(001), with zero-point terms added and the lowest of our mechanisms for each, r²SCAN+rVV10 was off by 0.33 eV on average (98% of their mean size), and too low in each. On the same structures the error was 0.26 eV (77%) in HSE06-D3(BJ), 0.21 eV (62%) in rev-vdW-DF2, 0.19 eV (57%) in RPBE. An apparent activation energy of sticking is only a rough measure of the saddle's energy from the gas. RPBE has no dispersion term, so can put a state that dispersion binds, as it does a large adsorbed molecule, far too high. The methods' agreement is therefore also counted without it."], "members": [{"member": "(001)-2×4 with mixed dimers, at the two atoms of one dimer (bare In and bare P)", "note": "Its own record lists a doubt.", "r²SCAN+rVV10": -1.14, "HSE06-D3(BJ)": -1.27, "rev-vdW-DF2": -0.92, "RPBE": 0.01, "ωB97M-V": -1.12}, {"member": "(111)A-2×2, at two bonded surface atoms (bare In and bare P)", "note": "In its lowest product a fragment is also bonded to a further atom of the surface, and other members may have missed such a form.", "r²SCAN+rVV10": -1.01, "HSE06-D3(BJ)": -1.16, "rev-vdW-DF2": -0.8, "RPBE": 0.39, "ωB97M-V": -1.05}], "agreement": {"margin": 0.03, "all methods but RPBE": {"on_each_member's_sign": {"agree": 2, "disagree": 0}, "on_each_pair's_order": {"agree": 1, "disagree": 0}}, "all methods": {"on_each_member's_sign": {"agree": 0, "disagree": 1, "too_close_to_tell": 1}, "on_each_pair's_order": {"agree": 1, "disagree": 0}}, "HSE06-D3(BJ) against r²SCAN+rVV10": {"on_each_member's_sign": {"agree": 2, "disagree": 0}, "on_each_pair's_order": {"agree": 1, "disagree": 0}, "mean_difference": -0.14, "mean_absolute_difference_as_percent_of_the_mean_size": 13.0, "mean_absolute_difference_in_changes_between_members_as_percent_of_their_mean_size": 15.4}, "rev-vdW-DF2 against r²SCAN+rVV10": {"on_each_member's_sign": {"agree": 2, "disagree": 0}, "on_each_pair's_order": {"agree": 1, "disagree": 0}, "mean_difference": 0.215, "mean_absolute_difference_as_percent_of_the_mean_size": 20.0, "mean_absolute_difference_in_changes_between_members_as_percent_of_their_mean_size": 7.7}, "ωB97M-V against r²SCAN+rVV10": {"on_each_member's_sign": {"agree": 2, "disagree": 0}, "on_each_pair's_order": {"agree": 1, "disagree": 0}, "mean_difference": -0.01, "mean_absolute_difference_as_percent_of_the_mean_size": 2.8, "mean_absolute_difference_in_changes_between_members_as_percent_of_their_mean_size": 46.2}, "RPBE against r²SCAN+rVV10": {"on_each_member's_sign": {"agree": 0, "disagree": 1, "too_close_to_tell": 1}, "on_each_pair's_order": {"agree": 1, "disagree": 0}, "mean_difference": 1.27, "mean_absolute_difference_as_percent_of_the_mean_size": 118.6, "mean_absolute_difference_in_changes_between_members_as_percent_of_their_mean_size": 192.3}}}, {"quantity": "the reaction energy, in eV", "methods_and_checks": ["Plane-wave PAW DFT on slabs in the DFT code, with no zero-point terms. A learned potential proposed the structures, r²SCAN+rVV10 converged them, and any other method is a single point on those. This sort of step missed our check against measurements. Against 3 measured activation energies of hydrides' and HCl's sticking on Si(001) and Ge(001), with zero-point terms added and the lowest of our mechanisms for each, r²SCAN+rVV10 was off by 0.33 eV on average (98% of their mean size), and too low in each. On the same structures the error was 0.26 eV (77%) in HSE06-D3(BJ), 0.21 eV (62%) in rev-vdW-DF2, 0.19 eV (57%) in RPBE. An apparent activation energy of sticking is only a rough measure of the saddle's energy from the gas. RPBE has no dispersion term, so can put a state that dispersion binds, as it does a large adsorbed molecule, far too high. The methods' agreement is therefore also counted without it."], "members": [{"member": "(001)-2×4 with mixed dimers, at the two atoms of one dimer (bare In and bare P)", "note": "Its own record lists a doubt. In RPBE another of its products lies lower.", "r²SCAN+rVV10": -1.44, "HSE06-D3(BJ)": -1.61, "rev-vdW-DF2": -1.25, "RPBE": -0.4, "ωB97M-V": -1.47}, {"member": "(111)A-2×2, at two bonded surface atoms (bare In and bare P)", "note": "In its lowest product a fragment is also bonded to a further atom of the surface, and other members may have missed such a form.", "r²SCAN+rVV10": -1.7, "HSE06-D3(BJ)": -1.9, "rev-vdW-DF2": -1.36, "RPBE": -0.09, "ωB97M-V": -1.64}], "agreement": {"margin": 0.03, "all methods but RPBE": {"on_each_member's_sign": {"agree": 2, "disagree": 0}, "on_each_pair's_order": {"agree": 1, "disagree": 0}}, "all methods": {"on_each_member's_sign": {"agree": 2, "disagree": 0}, "on_each_pair's_order": {"agree": 0, "disagree": 1}}, "HSE06-D3(BJ) against r²SCAN+rVV10": {"on_each_member's_sign": {"agree": 2, "disagree": 0}, "on_each_pair's_order": {"agree": 1, "disagree": 0}, "mean_difference": -0.185, "mean_absolute_difference_as_percent_of_the_mean_size": 11.8, "mean_absolute_difference_in_changes_between_members_as_percent_of_their_mean_size": 11.5}, "rev-vdW-DF2 against r²SCAN+rVV10": {"on_each_member's_sign": {"agree": 2, "disagree": 0}, "on_each_pair's_order": {"agree": 1, "disagree": 0}, "mean_difference": 0.265, "mean_absolute_difference_as_percent_of_the_mean_size": 16.9, "mean_absolute_difference_in_changes_between_members_as_percent_of_their_mean_size": 57.7}, "ωB97M-V against r²SCAN+rVV10": {"on_each_member's_sign": {"agree": 2, "disagree": 0}, "on_each_pair's_order": {"agree": 1, "disagree": 0}, "mean_difference": 0.015, "mean_absolute_difference_as_percent_of_the_mean_size": 2.9, "mean_absolute_difference_in_changes_between_members_as_percent_of_their_mean_size": 34.6}, "RPBE against r²SCAN+rVV10": {"on_each_member's_sign": {"agree": 2, "disagree": 0}, "on_each_pair's_order": {"agree": 0, "disagree": 1}, "mean_difference": 1.32, "mean_absolute_difference_as_percent_of_the_mean_size": 84.4, "mean_absolute_difference_in_changes_between_members_as_percent_of_their_mean_size": 219.2}}}]}